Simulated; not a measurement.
{"formula": "BiSnBS4", "space_group": "P2_1", "property": "point defect", "of": {"defect": "In on Sn's site"}, "method": {"name": "HSE06 supercell at one k-point, with the atoms held where r²SCAN+rVV10 left them after a search in PBEsol, and corrected for its size", "program": "VASP 6.6.1, with our DFT code for the band gap and the permittivities, and pydefect 0.10.1 for the correction"}, "notes": ["Charges from +1 to −1 were calculated, in a supercell of 56 atoms whose images lie 11.2 Å apart. There, at one mean-value k-point, away from Γ, VASP relaxed ten defect structures with PBEsol, and then, with r²SCAN+rVV10, the best at each charge that the defect held. A relaxation stops, often at its first step in the second functional, once it is predicted to gain under 4 meV more in the first or 8 meV in the second, and that gain is counted. One that runs out of steps may have up to 50 meV left. The size correction (after Kumagai and Oba) uses a static permittivity of 11 to 56 by axis.", "Only the nearest neighbours are listed, so longer bonds may be left out.", "The remaining notes are on the crystal's structure and ground state.", "Without spin–orbit coupling, the gap in r²SCAN+rVV10 of a compound of Pb, Bi or Po can be far wider than the real one, as it is in PbTe and Bi₂Te₃.", "With spin–orbit coupling a gap in r²SCAN+rVV10 is usually too narrow, so it needn't be nearer the real one than the gap without."], "caution": "Some of these results are doubtful; see the notes after them.", "structure": {"cell": {"a": 5.979, "b": 6.267, "c": 9.124, "beta": 107.63}, "sites": [["Bi", "2a", 0.1919, 0, 0.355], ["Sn", "2a", 0.2301, 0.0724, 0.9426], ["B", "2a", 0.3468, 0.4963, 0.3032], ["S", "2a", 0.0651, 0.4929, 0.3398], ["S", "2a", 0.0967, 0.4801, 0.9218], ["S", "2a", 0.4931, 0.251, 0.2826], ["S", "2a", 0.5035, 0.7403, 0.2988]], "relaxed_in": "r²SCAN+rVV10", "starting_structure": "a guess, made by putting other elements into another crystal's structure, and relaxing or resizing it with learned potentials"}, "values": {"host_band_gap_eV": 2.05, "stable_charges": [1, -1], "transition_levels": [{"charges": "+1/-1", "above_valence_band_eV": 1.01, "below_conduction_band_eV": 1.04}]}, "ground_state": {"method": "r²SCAN+rVV10", "program": "our DFT code", "energy_above_hull_meV_per_atom": 0, "magnetic_order": "none"}, "notes_on_the_results": {"notes": ["VASP then ran HSE06 on four of the defect's structures and on the perfect cell, with the atoms held. Those are the states that were stable in r²SCAN or might become so, and the hybrid hasn't tested any other charge. The valence-band top is the perfect cell's highest level, moved by r²SCAN's step from its k-point to the true top, and the gap of 2.1 eV is HSE06's by our DFT code. These values leave out spin–orbit coupling, which narrows the ground state's gap by 0.18 eV.", "As the Fermi level rises through the gap, the defect's charge goes from +1 to −1. (+1/−1) lies 1.01 eV above the valence-band top and 1.04 eV below the conduction-band bottom. It takes more than one electron at once (negative U), and there the charge 0 lies 0.11 eV higher.", "Counting from the valence-band top, the study from r²SCAN+rVV10's energies, in the same gap, has (+1/−1) at 0.96 eV.", "At a charge of −1, it has 6 S at 2.87 to 3.36 Å, where Sn had 5 S at 2.67 to 3.26 Å, and lies 0.3 Å off the site. At a charge of +1, it has 5 S at 2.53 to 2.84 Å, where Sn had 4 S at 2.67 to 3.22 Å, and lies 0.6 Å off the site, and one S atom has moved 0.9 Å towards the defect's site.", "At a charge of +1 at least one starting structure didn't settle, or rearranged the whole cell, and is left out."], "on_the_method": {"known_error": "Twenty donors' levels were 0.13 eV from measured ones on average, but the eight deeper than 0.1 eV were 0.3 off and the worst 1.2."}}, "run_times": {"this_property": ["Our DFT code, r²SCAN single point, 2 runs (14 atoms): 10 s (30 k-points) and 26 s (120 k-points) on 4 vCPUs (AMD EPYC).", "Our DFT code, r²SCAN single point with band energies (14 atoms, 30 k-points, bands at 100 k-points): 16 s on 16 vCPUs (AMD EPYC).", "Our DFT code, r²SCAN single point with band energies, 2 runs (14 atoms, 30 k-points): 22 s (bands at 35 k-points) and 26 s (bands at 40 k-points) on 4 vCPUs (AMD EPYC).", "Our DFT code, HSE06 single point with band energies (14 atoms, 30 k-points, bands at 5 k-points): 88 s on 16 vCPUs (AMD EPYC).", "Our DFT code, r²SCAN single point with band energies (14 atoms, 60 k-points, bands at 4 k-points): 20 s on 4 vCPUs (AMD EPYC).", "Our DFT code, r²SCAN DFPT Γ-point phonons, permittivity and Born charges with their ground state (14 atoms, 60 k-points, further k-points of its own for the field's response): 61 s on 16 vCPUs (AMD EPYC).", "Our DFT code, r²SCAN DFPT Γ-point phonons with their ground state (14 atoms, 200 k-points): 87 s on 16 vCPUs (AMD EPYC).", "pydefect, finite-size charge corrections, 17 runs: 2 to 4 s each on 4 vCPUs (AMD EPYC), summing to 37 s.", "Its runs, timed or not, include those on the perfect crystal, and the semilocal search for the defect's structures."]}}